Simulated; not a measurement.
{"formula": "Ca6Si2NH", "space_group": "P2_1/c", "property": "spin–orbit splittings at the band edges", "method": {"name": "r²SCAN with spin–orbit coupling", "program": "dft", "known_error": "In our tests on 11 semiconductors with no atom heavier than tellurium, r²SCAN's split-off energies were typically 5% under the measured ones (in Carrier and Wei, arXiv:cond-mat/0403409), while its gaps are usually too narrow, and its spin splittings have had only one test against measurement (Sakano et al., arXiv:1205.3005)."}, "notes": ["The bands, and so the gap, were made self-consistent with spin–orbit coupling, with no atom moved.", "The crystal has an inversion, which with time reversal keeps every level twofold, so no band's spins are split."], "values": {"r²SCAN_gap_without_the_coupling_eV": 1.04, "r²SCAN_gap_with_the_coupling_eV": 1.03, "valence_top_at": "Γ", "conduction_bottom_at": "Γ", "valence_spin_splitting_meV": 0, "valence_spin_splitting_coefficient_α_eV_Å": 0, "conduction_spin_splitting_meV": 0, "conduction_spin_splitting_coefficient_α_eV_Å": 0}, "structure": {"cell": {"a": 6.782, "b": 6.798, "c": 11.743, "beta": 125.23}, "sites": [["Ca", "4e", 0.1819, 0.0085, 0.2406], ["Ca", "4e", 0.2373, 0.7263, 0.0305], ["Ca", "4e", 0.3036, 0.208, 0.0307], ["Si", "4e", 0.2552, 0.0268, 0.7499], ["N", "2a", 0, 0, 0], ["H", "2d", 0.5, 0, 0.5]], "relaxed_in": "r²SCAN", "starting_structure": "a guess, made by putting other elements into another crystal's structure, and relaxing or resizing it with learned potentials"}, "ground_state": {"method": "r²SCAN", "program": "dft", "energy_above_hull_meV_per_atom": 0, "magnetic_order": "none"}, "notes_on_the_results": {"notes": ["Without the coupling, neither edge is a threefold level that lies clear of the other bands, so no split-off energy is given.", "The remaining notes are on the crystal's structure and ground state.", "At its size, the gap in r²SCAN is typically 20 to 40% too narrow, by our tests, and can be under half the real one."]}, "run_times": {"this_property": ["r²SCAN+SOC single point with band energies (20 atoms, 24 k-points, with a search for the band edges over many further k-points): 28 s on 16 vCPUs (AMD EPYC)."]}}